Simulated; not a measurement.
{"step": "CH3C(CH2)CH3* → CH3C(CH2)CH2* + H*", "face": "W(110)", "about": "Part of a network of reactions for the thermal atomic layer deposition of W on itself. The slab was cut from the crystal at rev-vdW-DF2's lattice (a = 3.172 Å), and is 6.7 Å thick, with its lowest 50% of atoms held. In rev-vdW-DF2's tests of this slab with Cl, CO and an adatom, a finer k-mesh than the energies' moved an energy of adsorption by up to 0.04 eV (2.1%), a wider cell (where the site was the same) by 0.010 eV (0.5%), and more held layers by 0.02 eV (0.8%), where the percentages are of those energies' mean size.", "method": "Plane-wave PAW DFT in our DFT code. rev-vdW-DF2 made the structures and vibrations, from starts that learned potentials proposed, and r²SCAN+rVV10, optB88-vdW and RPBE are single points on those structures. optB88-vdW is close kin to rev-vdW-DF2, so their agreement shows little, and RPBE has no dispersion, so it binds large fragments too weakly. A star marks what is adsorbed. Each fragment is alone in its cell on a clean face, where a film that grows is crowded and rough. Energies are electronic, with no zero-point energy unless they say so. The slab is W64, with its lowest 32 atoms held, in a cell of 1.14 nm² by 25 Å, with a dipole correction. Its k-mesh is 3×3 for structures and 3×3 for energies, which are extrapolated from a Gaussian smearing of 0.2 eV. Each energy had a search for lower electronic states. rev-vdW-DF2's also tested for a magnet, and the other methods have spin only where it found one. Wavenumbers are with the slab held still, so by the reduced mass the stretch of a bond to one of its atoms is too low, by up to about half where that atom is much the lighter. Reactants and products are each at their lowest found, and apart, from runs that aren't among those timed here. Free molecules and solids were relaxed in rev-vdW-DF2 too, in cells and meshes of their own, and each method has one cutoff for them and the slab. Atoms count as bonded within 1.22 times the sum of their covalent radii plus 0.1 Å, and hollows of different stacking aren't told apart.", "search": "The learned potential PET-MAD began 18 scans and 40 guesses with the bonds half made, and refined the lowest, which it also tried at 24 other places. Another learned potential climbed from 32 copies of the lowest tops. DFT tried 4 of the lowest paths, and a lower one may exist. Moves between sites and conformers are taken to be faster than the step. One calculator jumped between all these structures, which is the likely cause of any warning on its trajectory's energy.", "known_errors": ["Against 15 barriers of small molecules on Ru, Rh, Ir and NiAl, derived from measurements (three are those of functionals that match molecular beams, one of them RPBE), the mean absolute error was 0.41 eV (46% of the mean size) in rev-vdW-DF2, 0.50 (55%) in r²SCAN+rVV10, 0.35 (39%) in optB88-vdW and 0.16 (18%) in RPBE. On average rev-vdW-DF2 put the 7 from the gas 0.56 eV (77%) too low, the 5 splittings on the surface 0.29 eV (31%) too low and the 3 recombinations 0.28 eV (22%) too high. In rev-vdW-DF2, 29 differences between them of over 0.2 eV (0.87 on average) were 58% off, and 86% had the right sign. So rev-vdW-DF2 missed our pass mark (0.2 eV and 25%, with differences under 50% off and 85% right in sign). RPBE met it. Trends between faces are barely tested. No measured case had a halogen, a precursor or a large ligand, or was on Mo or a silicide.", "A random 162 steps were searched again on PET-MAD alone, about three times as hard and from another seed. In rev-vdW-DF2 its top was over 0.1 eV lower (about 14% of a typical barrier) in 24, and that much higher in 11. Only 10 of the lower ones were converged saddles that lead to the products, and those were at most 0.5 eV lower.", "As a test of the program alone, VASP made r²SCAN+rVV10 single points on the same structures for 1099 steps of smaller fragments without spin. Its barriers differed from our DFT code's by a mean 0.004 eV (0.6% of their mean size), and by at most 0.03."], "outcome": "The top is a saddle that was converged on DFT's forces, with a negative curvature along its mode. DFT relaxations from its two sides gave the structures before and after it. Those could stop at 0.05 eV/Å, so either may be a shelf and no true minimum.", "top_above_the_reactants_eV": {"rev-vdW-DF2": 0.51, "r²SCAN+rVV10": 0.51, "optB88-vdW": 0.57, "RPBE": 0.58, "range": "0.07 eV, 13% of their mean size (0.06 eV without RPBE)"}, "top_above_the_free_molecule_eV": {"rev-vdW-DF2": -1.19, "r²SCAN+rVV10": -1.51, "optB88-vdW": -1.01, "RPBE": 0.08, "range": "1.59 eV, 168% of their mean size (0.50 eV without RPBE)", "signs": "differ, but only by RPBE's"}, "reaction_energy_eV": {"rev-vdW-DF2": -0.9, "r²SCAN+rVV10": -1.12, "optB88-vdW": -0.76, "RPBE": -0.79, "range": "0.36 eV, 40% of their mean size (0.36 eV without RPBE)", "signs": "agree"}, "rates": {"about": "By transition-state theory, at kT/h over the highest in free energy of the top and the two sides, with no tunnelling, diffusion or count of equivalent paths. Where two fragments meet, a constant is per site, and is to be multiplied by both coverages. The adsorbate's atoms vibrate harmonically on a rigid slab, with imaginary modes and those under 50 cm⁻¹ raised to that, which understates the entropy of what is loosely bound.", "°C": [200, 300, 400], "forward": {"rev-vdW-DF2_zero_point_change_to_the_top_eV": -0.1, "rev-vdW-DF2_prefactor_over_the_top_at_300_°C_per_s": "8.9e+12", "log10_rate_constant_per_s": {"rev-vdW-DF2": [8.5, 9.4, 10.0], "r²SCAN+rVV10": [8.5, 9.4, 10.0], "optB88-vdW": [7.9, 8.9, 9.5], "RPBE": [7.8, 8.7, 9.4], "range": [0.7, 0.7, 0.6], "range_without_RPBE": [0.6, 0.5, 0.5]}}, "backward": {"rev-vdW-DF2_zero_point_change_to_the_top_eV": 0.03, "rev-vdW-DF2_prefactor_over_the_top_at_300_°C_per_s": "3.4e+13", "log10_rate_constant_per_s": {"rev-vdW-DF2": [-1.9, 0.9, 2.8], "r²SCAN+rVV10": [-4.2, -1.1, 1.2], "optB88-vdW": [-1.0, 1.6, 3.4], "RPBE": [-1.5, 1.2, 3.1], "range": [3.2, 2.7, 2.2], "range_without_RPBE": [3.2, 2.7, 2.2]}}, "from_the_gas": {"about": "Of an ideal gas that is trapped at every collision, and then either leaves or takes this step, on 15 sites a nm².", "collisions_per_site_and_s_at_10_Pa": [11000.0, 9800.0, 9000.0], "log10_chance_per_collision": {"rev-vdW-DF2": [0.0, 0.0, 0.0], "r²SCAN+rVV10": [0.0, 0.0, 0.0], "optB88-vdW": [0.0, 0.0, 0.0], "RPBE": [-4.5, -4.5, -4.4], "range": [4.5, 4.5, 4.4], "range_without_RPBE": [0.0, 0.0, 0.0]}}}, "in_rev-vdW-DF2": {"apart": {"CH3C(CH2)CH3*": "C to 3 W; H to 1 W; C to 1 W", "CH3C(CH2)CH2*": "C to 3 W; H to 1 W (×2); C to 1 W; C to 2 W", "H*": "H to 3 W"}, "along_the_path": {"before": {"eV_against_the_top_on_the_structures_mesh": -0.51, "parting_C9–H11_Å": 1.1, "bonded": "C to 3 W; H to 1 W (×2); C to 1 W"}, "top": {"eV_against_the_top_on_the_structures_mesh": 0.0, "parting_C9–H11_Å": 1.47, "bonded": "C to 2 W (×2); H to 1 W (×2); C to 1 W"}, "after": {"eV_against_the_top_on_the_structures_mesh": -1.02, "parting_C9–H11_Å": 2.65, "bonded": "C to 2 W (×2); H to 1 W (×2); C to 1 W; H to 3 W"}}, "at_the_top": {"bonds_to_the_slab_Å": {"C1–W(s)": [2.27, 2.41], "H2–W(s)": [2.12], "C4–W(s)": [2.48, 2.49], "C9–W(s)": [2.35], "H11–W(s)": [1.83]}, "own_bonds_Å": {"C1–C4": 1.49, "C4–C5": 1.53, "C4–C9": 1.48}, "bader_charge_e": -0.8, "bader_charges_e": {"C1": -0.39, "C4": -0.21, "C5": 0.02, "C9": -0.17}, "work_function_eV": {"clean": 5.02, "with_it": 4.26}, "d_band_centre_of_the_bonded_atoms_when_clean_eV": 0.0, "largest_move_of_a_slab_atom_Å": 0.13, "wavenumbers_cm-1": "892i 92 111 177 207 223 254 298 372 427 460 564 628 774 840 943 969 1006 1052 1058 1109 1206 1219 1347 1350 1399 1412 1424 1723 2557 2888 2953 2957 2982 2994 3029", "structure_Å": "C1 0.00 0.00 1.97; H2 0.53 -0.99 2.12; H3 -0.90 -0.03 2.59; C4 0.91 1.15 2.19; C5 0.36 2.30 3.03; H6 -0.68 2.56 2.76; H7 0.97 3.21 2.93; H8 0.36 2.00 4.10; C9 2.34 0.87 2.44; H10 2.82 1.62 3.08; H11 3.46 0.92 1.48; H12 2.56 -0.15 2.78; W(s) -0.43 1.23 0.11; W(s) 0.49 -1.34 0.02; W(s) 2.30 1.29 0.12"}}, "notes": ["No barrier was sought between the gas and its adsorbed state."], "run_times": ["a search for a fragment's poses with the learned potential PET-MAD (76 atoms): 493 s on 16 vCPUs (Intel Xeon).", "a search for a step's saddles with the learned potential PET-MAD (76 atoms): 805 s on 16 vCPUs (AMD EPYC).", "rev-vdW-DF2 search for a saddle and its ends in our DFT code, with the learned potential PET-MAD choosing the steps, 2 runs (76 atoms): 762 to 1,514 s each on 16 vCPUs (AMD EPYC).", "rev-vdW-DF2 relaxation of a slab in our DFT code (64 atoms): 78 s on 16 vCPUs (Intel Xeon).", "rev-vdW-DF2 single point on a slab in our DFT code, with a search for lower electronic states, 3 runs (64 to 76 atoms): 122 to 399 s each on 16 vCPUs (AMD EPYC, Intel Xeon).", "r²SCAN+rVV10 single point on a slab in our DFT code, with a search for lower electronic states, 2 runs (64 to 76 atoms): 151 to 394 s each on 16 vCPUs (AMD EPYC, Intel Xeon).", "optB88-vdW single point on a slab in our DFT code, with a search for lower electronic states, 2 runs (64 to 76 atoms): 45 to 71 s each on 16 vCPUs (AMD EPYC).", "RPBE single point on a slab in our DFT code, with a search for lower electronic states, 2 runs (64 to 76 atoms): 29 to 43 s each on 16 vCPUs (AMD EPYC).", "searches for saddles and their ends with a learned potential, and not DFT (76 atoms): 18 s on one shared H100.", "rev-vdW-DF2 force constants of an adsorbate by finite differences in our DFT code, 2 runs (76 atoms): 1,184 to 1,195 s each on 16 vCPUs (AMD EPYC)."]}